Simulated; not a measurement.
{"formula": "Mn2FeS4", "space_group": "Imma", "property": "orbital make-up of the electronic states", "method": {"name": "r²SCAN, with Löwdin's projections of the states", "program": "our DFT code", "known_error": "In our tests on 61 crystals, our DFT code and VASP agreed within 0.05 eV on a centre and 1 point on a share nine times in ten, but another choice of orbitals often changes a share by 10 to 60% of itself, and typically moves a centre by 0.1 eV, or by 0.3 for an early metal's d and 0.7 for a metal's p."}, "notes": ["Our DFT code projects the states on free atoms' orbitals, made orthogonal by Löwdin's method, and our own script averages over energy, so counts and shares are approximate.", "A shell's centre is the mean energy of the middle 80% of its filled states, over all its element's atoms, and its marks are the means around their 10% and 90% points. Its count includes its share of the bonds, so a formally empty shell has one too.", "Energies are from the Fermi level, and states are counted down to −12 eV, or −17 for S 3p. A shell may have gaps between its marks, so its centre is a mean and needn't be a level. Weight in a distant band can pull a mark far out, and the centre too.", "Densities of states are of both spins, and are converged to about 5%, except beside narrow peaks and in dips. Those at the Fermi level are averaged over about 0.1 eV, so beside a steep edge they take in its tail.", "The rest of the states lies in shells that aren't named, such as most elements' outer s, or in no orbital, as between the atoms. Most metals' empty p shells aren't projected on, so their neighbours' counts and shares take in part of that weight.", "The remaining notes are on the crystal's structure and ground state.", "Without a U, r²SCAN can turn an insulating sulfide or selenide with moments into a metal, as r²SCAN did GaV₄S₈ in our tests, though most such metals had no gap in HSE06 either.", "r²SCAN can give a metal moments that are too large, or that the real one lacks, and can choose the wrong order."], "values": {"filled_shells": {"Mn 3d": {"electrons_per_atom": 5.2, "centre_eV": -3.48, "lower_mark_eV": -5.1, "upper_mark_eV": -1.6}, "Fe 3d": {"electrons_per_atom": 6.1, "centre_eV": -4.4, "lower_mark_eV": -5.8, "upper_mark_eV": -1.3}, "S 3p": {"electrons_per_atom": 4.9, "centre_eV": -3.59, "lower_mark_eV": -5.8, "upper_mark_eV": -1.3}}, "states_at_the_fermi_level_per_eV_per_atom": 0.27, "mean_states_per_eV_per_atom_in_ranges_from_the_fermi_level": {"−1.5 to 0 eV": 0.39, "−0.3 to 0 eV": 0.27, "0 to 0.3 eV": 0.34, "0 to 1.5 eV": 0.53}, "shares_at_the_fermi_level_percent": {"S 3p": 42, "Fe 3d": 31, "Mn 3d": 21, "the rest": 5}, "states_at_the_fermi_level_per_eV_per_atom_of_its_element": {"Mn 3d": 0.2, "Fe 3d": 0.58, "S 3p": 0.2}}, "structure": {"cell": {"a": 7.268, "b": 7.142, "c": 10.011}, "sites": [["Mn", "4c", 0.25, 0.25, 0.25], ["Mn", "4e", 0, 0.25, 0.6182], ["Fe", "4a", 0, 0, 0], ["S", "8h", 0, 0.015, 0.2414], ["S", "8i", 0.2318, 0.25, 0.0093]], "relaxed_in": "r²SCAN", "starting_structure": "a calculated one from the Alexandria database"}, "ground_state": {"method": "r²SCAN", "program": "our DFT code", "energy_above_hull_meV_per_atom": 63, "magnetic_order": "ferrimagnetic"}, "notes_on_the_results": {"notes": ["Within 1.5 eV of the Fermi level the density of states, per eV and atom and averaged over about 0.1 eV, is highest (1.02) at the upper end of that range. Within 1.5 eV of the Fermi level it is lowest (0.26) at +1.15 eV.", "The remaining notes are on the crystal's structure and ground state.", "The crystal lies 63 meV per atom above another structure of this formula, one built by analogy in space group Fd-3m."]}, "run_times": {"this_property": ["Our DFT code, r²SCAN single point with density of states (14 atoms, 7×7×7 k-mesh, 13×13×13 k-mesh for the density of states, spin-polarised): 3.0 min on 16 vCPUs (Intel Xeon)."]}}